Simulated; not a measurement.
{"material": "amorphous Ga₀.₆Y₀.₄O₁.₅ on GaN", "family": "amorphous insulators on GaN and silicon carbide", "design": {"channel": "GaN", "host": "Ga", "guest": "Y", "share": 0.4, "nitrogen": 0}, "what": "one periodic stack of amorphous Ga₀.₆Y₀.₄O₁.₅ and GaN(0001), with two interfaces", "formula": "Ga149Y19H18N120O81", "method": "Quenched from the melt with the learned potential PET-MAD, and partly relaxed in r²SCAN with the channel's inner planes held. The barriers use this stack's line-up, HSE06 edges for the channel, and dielectric-dependent PBE0 edges for the vibrating glass. The channel is two mirrored halves, whose backs are capped with hydrogen and face each other across a gap.", "check_against_measurements": {"summary": "Barriers for holes were compared with 18 photoemission values from three groups, mostly of simple oxides on GaN. A change of insulator within one group's values was 0.63 eV off, against 1.03 eV for predicting no change, but among the metal oxides alone it was hardly better than predicting no change. Barriers for electrons failed the same check (1.6 eV off, no better than no change), and oxynitrides, the interface's own dipole and the other properties are unchecked.", "properties": {"barrier for holes": {"bar": "missed, with an error in a change of 0.63 eV, where 0.5 was allowed and predicting no change gives 1.03", "least_change_taken_as_resolved": "0.65 eV"}}, "failed": {"barrier for electrons": "an error in a change of 1.63 eV, against a bar of 0.50 and 1.60 for predicting no change"}}, "known_limit": "Against 12 measured cases on GaN and SiC, ten of this method's conduction edges were within about 0.8 eV, as often high as low. MgO's was about 3 eV too low, and that of an oxide of Al and Ti 1.5 eV too high. So a change in the barrier for electrons between insulators was no better than predicting none.", "caveats": ["By our own rule, a cell is partly crystallised if its cations' strongest Bragg peak is over half a perfect crystal's. Glassy ones have 0.15 to 0.4 of it, and some lie between.", "The hybrid's gaps of these glasses can miss those of real films by about 2 eV either way. Silica's is 9.9 eV against a measured 8.9 (Afanas'ev and Stesmans, 2000), and MgO's barriers on GaN are 2.3 eV for holes and 0.1 for electrons, against a measured 1.2 and 2.8 (Supardan and colleagues, 2019)."], "against_photoemission": "This very pair wasn't compared. In the check's Ga₂O₃ on GaN, the insulator's conduction edge over the channel's valence edge is 0.38 eV below one group's measured value, and the barrier for holes is within 0.1 eV of one group's measured value. This design may miss by another amount.", "quench_ps": 13.8, "partly_crystallised": false, "strongest_bragg_peak_of_the_cations": 0.223, "barriers_ev": {"electrons": 1.112, "holes": 1.044}, "r2scan_gap_at_one_k_point_ev": 2.35, "largest_force_left_ev_angstrom": 0.071, "structure_from_learned_potential": {"lattice_angstrom": [[9.567, 5.524, 0.0], [-9.567, 5.524, 0.0], [0.0, 0.0, 46.403]], "sites_fractional": [["Ga", 0.0055, 0.5081, 0.603], ["Ga", 0.174, 0.8431, 0.6048], ["Ga", 0.0008, 0.0033, 0.6047], ["Ga", 0.1687, 0.3374, 0.604], ["Ga", 0.3363, 0.6683, 0.6057], ["Ga", 0.3351, 0.1722, 0.604], ["Ga", 0.5007, 0.4991, 0.6071], ["Ga", 0.6708, 0.835, 0.6037], ["Ga", 0.5072, 0.003, 0.6026], ["Ga", 0.6674, 0.3363, 0.606], ["Ga", 0.8339, 0.6646, 0.6042], ["Ga", 0.8409, 0.1764, 0.6013], ["N", 0.1731, 0.6758, 0.5912], ["N", 0.3396, 0.0061, 0.591], ["N", 0.168, 0.1693, 0.5907], ["N", 0.3371, 0.5037, 0.5914], ["N", 0.5019, 0.8332, 0.5909], ["N", 0.5017, 0.336, 0.5909], ["N", 0.6664, 0.666, 0.5914], ["N", 0.8359, 0.0043, 0.59], ["N", 0.6699, 0.1721, 0.5902], ["N", 0.8352, 0.4996, 0.5905], ["N", 0.0033, 0.8354, 0.5916], ["N", 0.0063, 0.3426, 0.5895], ["Ga", 0.1681, 0.6682, 0.5488], ["Ga", 0.3339, 0.0008, 0.5485], ["Ga", 0.1667, 0.167, 0.5487], ["Ga", 0.3345, 0.5007, 0.5492], ["Ga", 0.4999, 0.8326, 0.5486], ["Ga", 0.5006, 0.3342, 0.549], ["Ga", 0.6659, 0.6657, 0.5491], ["Ga", 0.8338, 0.0001, 0.5482], ["Ga", 0.6669, 0.1682, 0.5483], ["Ga", 0.833, 0.4994, 0.5486], ["Ga", 0.0005, 0.8335, 0.549], ["Ga", 0.0013, 0.3348, 0.5478], ["N", 0.0, 0.5, 0.5349], ["N", 0.1667, 0.8333, 0.5349], ["N", 0.0, 0.0, 0.5349], ["N", 0.1667, 0.3333, 0.5349], ["N", 0.3333, 0.6667, 0.5349], ["N", 0.3333, 0.1667, 0.5349], ["N", 0.5, 0.5, 0.5349], ["N", 0.6667, 0.8333, 0.5349], ["N", 0.5, 0.0, 0.5349], ["N", 0.6667, 0.3333, 0.5349], ["N", 0.8333, 0.6667, 0.5349], ["N", 0.8333, 0.1667, 0.5349], ["Ga", 0.0, 0.5, 0.4927], ["Ga", 0.1667, 0.8333, 0.4927], ["Ga", 0.0, 0.0, 0.4927], ["Ga", 0.1667, 0.3333, 0.4927], ["Ga", 0.3333, 0.6667, 0.4927], ["Ga", 0.3333, 0.1667, 0.4927], ["Ga", 0.5, 0.5, 0.4927], ["Ga", 0.6667, 0.8333, 0.4927], ["Ga", 0.5, 0.0, 0.4927], ["Ga", 0.6667, 0.3333, 0.4927], ["Ga", 0.8333, 0.6667, 0.4927], ["Ga", 0.8333, 0.1667, 0.4927], ["N", 0.1667, 0.6667, 0.4789], ["N", 0.3333, 1.0, 0.4789], ["N", 0.1667, 0.1667, 0.4789], ["N", 0.3333, 0.5, 0.4789], ["N", 0.5, 0.8333, 0.4789], ["N", 0.5, 0.3333, 0.4789], ["N", 0.6667, 0.6667, 0.4789], ["N", 0.8333, 1.0, 0.4789], ["N", 0.6667, 0.1667, 0.4789], ["N", 0.8333, 0.5, 0.4789], ["N", 0.0, 0.8333, 0.4789], ["N", 1.0, 0.3333, 0.4789], ["Ga", 0.1667, 0.6667, 0.4367], ["Ga", 0.3333, 1.0, 0.4367], ["Ga", 0.1667, 0.1667, 0.4367], ["Ga", 0.3333, 0.5, 0.4367], ["Ga", 0.5, 0.8333, 0.4367], ["Ga", 0.5, 0.3333, 0.4367], ["Ga", 0.6667, 0.6667, 0.4367], ["Ga", 0.8333, 1.0, 0.4367], ["Ga", 0.6667, 0.1667, 0.4367], ["Ga", 0.8333, 0.5, 0.4367], ["Ga", 0.0, 0.8333, 0.4367], ["Ga", 1.0, 0.3333, 0.4367], ["N", 0.0, 0.5, 0.4229], ["N", 0.1667, 0.8333, 0.4229], ["N", 0.0, 0.0, 0.4229], ["N", 0.1667, 0.3333, 0.4229], ["N", 0.3333, 0.6667, 0.4229], ["N", 0.3333, 0.1667, 0.4229], ["N", 0.5, 0.5, 0.4229], ["N", 0.6667, 0.8333, 0.4229], ["N", 0.5, 0.0, 0.4229], ["N", 0.6667, 0.3333, 0.4229], ["N", 0.8333, 0.6667, 0.4229], ["N", 0.8333, 0.1667, 0.4229], ["Ga", 0.0, 0.5, 0.3808], ["Ga", 0.1667, 0.8333, 0.3808], ["Ga", 0.0, 0.0, 0.3808], ["Ga", 0.1667, 0.3333, 0.3808], ["Ga", 0.3333, 0.6667, 0.3808], ["Ga", 0.3333, 0.1667, 0.3808], ["Ga", 0.5, 0.5, 0.3808], ["Ga", 0.6667, 0.8333, 0.3808], ["Ga", 0.5, 0.0, 0.3808], ["Ga", 0.6667, 0.3333, 0.3808], ["Ga", 0.8333, 0.6667, 0.3808], ["Ga", 0.8333, 0.1667, 0.3808], ["N", 0.1667, 0.6667, 0.367], ["N", 0.3333, 1.0, 0.367], ["N", 0.1667, 0.1667, 0.367], ["N", 0.3333, 0.5, 0.367], ["N", 0.5, 0.8333, 0.367], ["N", 0.5, 0.3333, 0.367], ["N", 0.6667, 0.6667, 0.367], ["N", 0.8333, 1.0, 0.367], ["N", 0.6667, 0.1667, 0.367], ["N", 0.8333, 0.5, 0.367], ["N", 0.0, 0.8333, 0.367], ["N", 1.0, 0.3333, 0.367], ["H", 0.3333, 1.0, 0.345], ["H", 0.1667, 0.1667, 0.345], ["H", 0.3333, 0.5, 0.345], ["H", 0.5, 0.8333, 0.345], ["H", 0.6667, 0.6667, 0.345], ["H", 0.6667, 0.1667, 0.345], ["H", 0.8333, 0.5, 0.345], ["H", 0.0, 0.8333, 0.345], ["H", 1.0, 0.3333, 0.345], ["Ga", 0.9975, 0.4927, 0.0], ["Ga", 0.1647, 0.8259, 1.0], ["Ga", 0.0004, 0.9943, 0.0009], ["Ga", 0.1655, 0.3286, 0.999], ["Ga", 0.3266, 0.6602, 0.9987], ["Ga", 0.3251, 0.1566, 0.9995], ["Ga", 0.5006, 0.5025, 0.9999], ["Ga", 0.6653, 0.831, 0.0017], ["Ga", 0.5021, 0.998, 0.999], ["Ga", 0.6642, 0.3288, 0.0005], ["Ga", 0.8346, 0.6619, 0.0004], ["Ga", 0.8346, 0.1656, 0.0019], ["N", 0.1625, 0.6606, 0.0141], ["N", 0.334, 0.9951, 0.0131], ["N", 0.1652, 0.164, 0.0143], ["N", 0.332, 0.4971, 0.013], ["N", 0.4953, 0.8283, 0.0129], ["N", 0.4949, 0.3294, 0.0122], ["N", 0.6681, 0.6651, 0.0141], ["N", 0.8331, 0.9965, 0.0141], ["N", 0.665, 0.1632, 0.0143], ["N", 0.831, 0.4941, 0.0139], ["N", 0.9997, 0.8276, 0.0142], ["N", 0.0017, 0.3303, 0.0146], ["Ga", 0.1662, 0.666, 0.0558], ["Ga", 0.3336, 0.9994, 0.0555], ["Ga", 0.1668, 0.167, 0.056], ["Ga", 0.3329, 0.4997, 0.0554], ["Ga", 0.4987, 0.8326, 0.0555], ["Ga", 0.499, 0.3328, 0.0553], ["Ga", 0.667, 0.6662, 0.0561], ["Ga", 0.8338, 0.9997, 0.0562], ["Ga", 0.6662, 0.1661, 0.0561], ["Ga", 0.8335, 0.4993, 0.0559], ["Ga", 0.0002, 0.8326, 0.056], ["Ga", 0.0009, 0.3335, 0.0562], ["N", 0.0, 0.5, 0.0698], ["N", 0.1667, 0.8333, 0.0698], ["N", 0.0, 0.0, 0.0698], ["N", 0.1667, 0.3333, 0.0698], ["N", 0.3333, 0.6667, 0.0698], ["N", 0.3333, 0.1667, 0.0698], ["N", 0.5, 0.5, 0.0698], ["N", 0.6667, 0.8333, 0.0698], ["N", 0.5, 0.0, 0.0698], ["N", 0.6667, 0.3333, 0.0698], ["N", 0.8333, 0.6667, 0.0698], ["N", 0.8333, 0.1667, 0.0698], ["Ga", 0.0, 0.5, 0.1119], ["Ga", 0.1667, 0.8333, 0.1119], ["Ga", 0.0, 0.0, 0.1119], ["Ga", 0.1667, 0.3333, 0.1119], ["Ga", 0.3333, 0.6667, 0.1119], ["Ga", 0.3333, 0.1667, 0.1119], ["Ga", 0.5, 0.5, 0.1119], ["Ga", 0.6667, 0.8333, 0.1119], ["Ga", 0.5, 0.0, 0.1119], ["Ga", 0.6667, 0.3333, 0.1119], ["Ga", 0.8333, 0.6667, 0.1119], ["Ga", 0.8333, 0.1667, 0.1119], ["N", 0.1667, 0.6667, 0.1257], ["N", 0.3333, 1.0, 0.1257], ["N", 0.1667, 0.1667, 0.1257], ["N", 0.3333, 0.5, 0.1257], ["N", 0.5, 0.8333, 0.1257], ["N", 0.5, 0.3333, 0.1257], ["N", 0.6667, 0.6667, 0.1257], ["N", 0.8333, 1.0, 0.1257], ["N", 0.6667, 0.1667, 0.1257], ["N", 0.8333, 0.5, 0.1257], ["N", 0.0, 0.8333, 0.1257], ["N", 1.0, 0.3333, 0.1257], ["Ga", 0.1667, 0.6667, 0.1679], ["Ga", 0.3333, 1.0, 0.1679], ["Ga", 0.1667, 0.1667, 0.1679], ["Ga", 0.3333, 0.5, 0.1679], ["Ga", 0.5, 0.8333, 0.1679], ["Ga", 0.5, 0.3333, 0.1679], ["Ga", 0.6667, 0.6667, 0.1679], ["Ga", 0.8333, 1.0, 0.1679], ["Ga", 0.6667, 0.1667, 0.1679], ["Ga", 0.8333, 0.5, 0.1679], ["Ga", 0.0, 0.8333, 0.1679], ["Ga", 1.0, 0.3333, 0.1679], ["N", 0.0, 0.5, 0.1817], ["N", 0.1667, 0.8333, 0.1817], ["N", 0.0, 0.0, 0.1817], ["N", 0.1667, 0.3333, 0.1817], ["N", 0.3333, 0.6667, 0.1817], ["N", 0.3333, 0.1667, 0.1817], ["N", 0.5, 0.5, 0.1817], ["N", 0.6667, 0.8333, 0.1817], ["N", 0.5, 0.0, 0.1817], ["N", 0.6667, 0.3333, 0.1817], ["N", 0.8333, 0.6667, 0.1817], ["N", 0.8333, 0.1667, 0.1817], ["Ga", 0.0, 0.5, 0.2239], ["Ga", 0.1667, 0.8333, 0.2239], ["Ga", 0.0, 0.0, 0.2239], ["Ga", 0.1667, 0.3333, 0.2239], ["Ga", 0.3333, 0.6667, 0.2239], ["Ga", 0.3333, 0.1667, 0.2239], ["Ga", 0.5, 0.5, 0.2239], ["Ga", 0.6667, 0.8333, 0.2239], ["Ga", 0.5, 0.0, 0.2239], ["Ga", 0.6667, 0.3333, 0.2239], ["Ga", 0.8333, 0.6667, 0.2239], ["Ga", 0.8333, 0.1667, 0.2239], ["N", 0.1667, 0.6667, 0.2377], ["N", 0.3333, 1.0, 0.2377], ["N", 0.1667, 0.1667, 0.2377], ["N", 0.3333, 0.5, 0.2377], ["N", 0.5, 0.8333, 0.2377], ["N", 0.5, 0.3333, 0.2377], ["N", 0.6667, 0.6667, 0.2377], ["N", 0.8333, 1.0, 0.2377], ["N", 0.6667, 0.1667, 0.2377], ["N", 0.8333, 0.5, 0.2377], ["N", 0.0, 0.8333, 0.2377], ["N", 1.0, 0.3333, 0.2377], ["H", 0.3333, 1.0, 0.2597], ["H", 0.1667, 0.1667, 0.2597], ["H", 0.3333, 0.5, 0.2597], ["H", 0.5, 0.8333, 0.2597], ["H", 0.6667, 0.6667, 0.2597], ["H", 0.6667, 0.1667, 0.2597], ["H", 0.8333, 0.5, 0.2597], ["H", 0.0, 0.8333, 0.2597], ["H", 1.0, 0.3333, 0.2597], ["Ga", 0.0132, 0.9816, 0.7415], ["O", 0.5124, 0.4868, 0.7561], ["Ga", 0.6939, 0.1771, 0.9427], ["O", 0.0528, 0.0012, 0.9079], ["O", 0.7191, 0.7759, 0.7116], ["Y", 0.0342, 0.4913, 0.7269], ["O", 0.8431, 0.193, 0.6413], ["Y", 0.5417, 0.4288, 0.8018], ["O", 0.1264, 0.4129, 0.8456], ["O", 0.4318, 0.2225, 0.8964], ["O", 0.8343, 0.1676, 0.9624], ["Y", 0.3802, 0.1831, 0.7377], ["O", 0.9505, 0.3913, 0.7932], ["O", 0.3093, 0.1407, 0.9593], ["O", 0.79, 0.9032, 0.8099], ["Ga", 0.9239, 0.8303, 0.8943], ["O", 0.9407, 0.4755, 0.8716], ["O", 0.3205, 0.6574, 0.6462], ["O", 0.0244, 0.5252, 0.6436], ["O", 0.7401, 0.7574, 0.9094], ["O", 0.8532, 0.1545, 0.8609], ["O", 0.3897, 0.8941, 0.8055], ["Y", 0.6834, 0.1927, 0.7096], ["O", 0.1522, 0.6086, 0.9138], ["Ga", 0.2697, 0.7777, 0.9337], ["O", 0.5204, 0.5214, 0.9595], ["O", 0.5731, 0.964, 0.7313], ["O", 0.3324, 0.1605, 0.6446], ["Y", 0.004, 0.2295, 0.7672], ["O", 0.1427, 0.6743, 0.7615], ["Ga", 0.6989, 0.0196, 0.6554], ["Y", 0.8661, 0.4815, 0.8266], ["Ga", 0.62, 0.3084, 0.8839], ["O", 0.722, 0.0323, 0.9151], ["O", 0.6885, 0.8573, 0.6433], ["O", 0.9171, 0.6826, 0.6947], ["Ga", 0.8066, 0.7569, 0.8203], ["O", 0.2977, 0.0353, 0.8441], ["O", 0.0009, 0.0006, 0.644], ["Ga", 0.1387, 0.4706, 0.9409], ["O", 0.4037, 0.1954, 0.7876], ["O", 0.3447, 0.3083, 0.6948], ["O", 0.9817, 0.705, 0.9024], ["O", 0.1562, 0.3265, 0.959], ["Ga", 0.9851, 0.3495, 0.6629], ["Y", 0.2033, 0.1253, 0.8084], ["O", 0.0247, 0.1649, 0.8098], ["O", 0.8226, 0.6461, 0.9605], ["O", 0.5276, 0.0097, 0.6435], ["O", 0.6035, 0.2569, 0.7444], ["O", 0.8706, 0.0166, 0.7473], ["O", 0.6496, 0.4649, 0.6934], ["O", 0.6582, 0.3506, 0.6453], ["O", 0.8406, 0.6403, 0.7975], ["O", 0.272, 0.9368, 0.9134], ["Ga", 0.6855, 0.6739, 0.945], ["O", 0.6103, 0.6336, 0.8245], ["O", 0.8567, 0.7609, 0.8579], ["O", 0.4329, 0.8064, 0.912], ["O", 0.1466, 0.332, 0.6433], ["Y", 0.5209, 0.1168, 0.8159], ["O", 0.5835, 0.867, 0.8599], ["O", 0.2596, 0.7834, 0.8648], ["Ga", 0.0249, 0.7306, 0.7801], ["Y", 0.735, 0.5979, 0.7313], ["Y", 0.5504, 0.8156, 0.8108], ["Y", 0.9722, 0.1293, 0.9334], ["Y", 0.632, 0.5994, 0.8731], ["O", 0.8672, 0.3906, 0.6871], ["O", 0.6834, 0.335, 0.8004], ["Ga", 0.3111, 0.467, 0.8484], ["O", 0.6532, 0.4741, 0.9094], ["Y", 0.3557, 0.8058, 0.7392], ["O", 0.0499, 0.3269, 0.9098], ["O", 0.5369, 0.0064, 0.9583], ["O", 0.9746, 0.7999, 0.747], ["O", 0.1877, 0.4346, 0.758], ["O", 0.4147, 0.5629, 0.8808], ["O", 0.7413, 0.2844, 0.9091], ["O", 0.8271, 0.6513, 0.6433], ["O", 0.7728, 0.0537, 0.6911], ["O", 0.653, 0.3118, 0.9602], ["O", 0.8638, 0.5158, 0.7477], ["Ga", 0.7786, 0.3443, 0.7667], ["O", 0.3765, 0.6275, 0.7159], ["Ga", 0.3818, 0.5419, 0.7498], ["Y", 0.8615, 0.5112, 0.9285], ["O", 0.345, 0.3533, 0.8258], ["Ga", 0.0899, 0.6541, 0.8806], ["Ga", 0.1802, 0.686, 0.6604], ["O", 0.6846, 0.0662, 0.8095], ["Ga", 0.0889, 0.8161, 0.7127], ["O", 0.5551, 0.1113, 0.8673], ["Ga", 0.8051, 0.5072, 0.6693], ["Ga", 0.161, 0.979, 0.9402], ["Ga", 0.3833, 0.0331, 0.6598], ["Ga", 0.6742, 0.0415, 0.877], ["O", 0.2658, 0.9488, 0.7278], ["O", 0.4758, 0.1525, 0.6896], ["O", 0.1029, 0.3676, 0.6937], ["O", 0.1703, 0.6992, 0.6998], ["Ga", 0.581, 0.8869, 0.9364], ["O", 0.2944, 0.6476, 0.9594], ["O", 0.4728, 0.4706, 0.6463], ["Y", 0.4751, 0.3257, 0.9385], ["O", 0.0174, 0.9952, 0.9619], ["Y", 0.1415, 0.1664, 0.6734], ["Y", 0.1863, 0.5591, 0.799], ["Y", 0.8485, 0.823, 0.6716], ["Ga", 0.7161, 0.9319, 0.7235], ["Ga", 0.501, 0.3371, 0.6694], ["O", 0.1668, 0.828, 0.96], ["O", 0.6598, 0.8168, 0.9612], ["Ga", 0.2286, 0.8511, 0.8265], ["O", 0.4117, 0.689, 0.7738], ["O", 0.6535, 0.4186, 0.8515], ["Ga", 0.3581, 0.042, 0.8816], ["O", 0.3591, 0.6455, 0.833], ["O", 0.2207, 0.862, 0.6463], ["O", 0.1169, 0.8974, 0.8013], ["O", 0.9891, 0.4757, 0.9605], ["O", 0.1589, 0.139, 0.7577], ["Ga", 0.4049, 0.7323, 0.8729], ["Y", 0.3337, 0.5033, 0.677], ["Ga", 0.8475, 0.0826, 0.8233], ["O", 0.0821, 0.6626, 0.8201], ["O", 0.0466, 0.9731, 0.7013], ["O", 0.8619, 0.2714, 0.7411], ["Ga", 0.9943, 0.3374, 0.8736]]}, "structure_after_r2scan": {"lattice_angstrom": [[9.567, 5.524, 0.0], [-9.567, 5.524, 0.0], [0.0, 0.0, 46.403]], "sites_fractional": [["Ga", 0.0046, 0.5065, 0.6033], ["Ga", 0.1734, 0.8417, 0.6049], ["Ga", 0.9997, 0.0012, 0.6048], ["Ga", 0.1677, 0.3358, 0.6046], ["Ga", 0.3354, 0.6669, 0.6061], ["Ga", 0.3344, 0.1705, 0.6039], ["Ga", 0.4992, 0.4973, 0.6074], ["Ga", 0.6701, 0.8339, 0.6041], ["Ga", 0.5063, 0.0018, 0.6028], ["Ga", 0.6661, 0.3355, 0.6062], ["Ga", 0.8334, 0.6634, 0.6046], ["Ga", 0.8401, 0.1753, 0.6017], ["N", 0.1723, 0.6743, 0.5913], ["N", 0.339, 0.0048, 0.5909], ["N", 0.1671, 0.1681, 0.5908], ["N", 0.3358, 0.5023, 0.5916], ["N", 0.5011, 0.8321, 0.5911], ["N", 0.5008, 0.335, 0.5909], ["N", 0.6659, 0.6648, 0.5917], ["N", 0.8353, 0.0036, 0.5901], ["N", 0.6691, 0.1712, 0.5904], ["N", 0.8345, 0.4986, 0.5907], ["N", 0.0029, 0.8339, 0.5916], ["N", 0.0057, 0.3412, 0.5897], ["Ga", 0.168, 0.668, 0.5489], ["Ga", 0.3339, 0.0008, 0.5486], ["Ga", 0.1666, 0.167, 0.5488], ["Ga", 0.3342, 0.5004, 0.5494], ["Ga", 0.4998, 0.8324, 0.5488], ["Ga", 0.5005, 0.3342, 0.5491], ["Ga", 0.6658, 0.6656, 0.5493], ["Ga", 0.8337, 0.0001, 0.5484], ["Ga", 0.6668, 0.1681, 0.5485], ["Ga", 0.833, 0.4993, 0.5488], ["Ga", 0.0004, 0.8333, 0.5491], ["Ga", 0.0014, 0.3348, 0.5481], ["N", 0.0, 0.5, 0.5349], ["N", 0.1667, 0.8333, 0.5349], ["N", 0.0, 0.0, 0.5349], ["N", 0.1667, 0.3333, 0.5349], ["N", 0.3333, 0.6667, 0.5349], ["N", 0.3333, 0.1667, 0.5349], ["N", 0.5, 0.5, 0.5349], ["N", 0.6667, 0.8333, 0.5349], ["N", 0.5, 0.0, 0.5349], ["N", 0.6667, 0.3333, 0.5349], ["N", 0.8333, 0.6667, 0.5349], ["N", 0.8333, 0.1667, 0.5349], ["Ga", 0.0, 0.5, 0.4927], ["Ga", 0.1667, 0.8333, 0.4927], ["Ga", 0.0, 0.0, 0.4927], ["Ga", 0.1667, 0.3333, 0.4927], ["Ga", 0.3333, 0.6667, 0.4927], ["Ga", 0.3333, 0.1667, 0.4927], ["Ga", 0.5, 0.5, 0.4927], ["Ga", 0.6667, 0.8333, 0.4927], ["Ga", 0.5, 0.0, 0.4927], ["Ga", 0.6667, 0.3333, 0.4927], ["Ga", 0.8333, 0.6667, 0.4927], ["Ga", 0.8333, 0.1667, 0.4927], ["N", 0.1667, 0.6667, 0.4789], ["N", 0.3333, 1.0, 0.4789], ["N", 0.1667, 0.1667, 0.4789], ["N", 0.3333, 0.5, 0.4789], ["N", 0.5, 0.8333, 0.4789], ["N", 0.5, 0.3333, 0.4789], ["N", 0.6667, 0.6667, 0.4789], ["N", 0.8333, 1.0, 0.4789], ["N", 0.6667, 0.1667, 0.4789], ["N", 0.8333, 0.5, 0.4789], ["N", 0.0, 0.8333, 0.4789], ["N", 1.0, 0.3333, 0.4789], ["Ga", 0.1667, 0.6667, 0.4367], ["Ga", 0.3333, 1.0, 0.4367], ["Ga", 0.1667, 0.1667, 0.4367], ["Ga", 0.3333, 0.5, 0.4367], ["Ga", 0.5, 0.8333, 0.4367], ["Ga", 0.5, 0.3333, 0.4367], ["Ga", 0.6667, 0.6667, 0.4367], ["Ga", 0.8333, 1.0, 0.4367], ["Ga", 0.6667, 0.1667, 0.4367], ["Ga", 0.8333, 0.5, 0.4367], ["Ga", 0.0, 0.8333, 0.4367], ["Ga", 1.0, 0.3333, 0.4367], ["N", 0.0, 0.5, 0.4229], ["N", 0.1667, 0.8333, 0.4229], ["N", 0.0, 0.0, 0.4229], ["N", 0.1667, 0.3333, 0.4229], ["N", 0.3333, 0.6667, 0.4229], ["N", 0.3333, 0.1667, 0.4229], ["N", 0.5, 0.5, 0.4229], ["N", 0.6667, 0.8333, 0.4229], ["N", 0.5, 0.0, 0.4229], ["N", 0.6667, 0.3333, 0.4229], ["N", 0.8333, 0.6667, 0.4229], ["N", 0.8333, 0.1667, 0.4229], ["Ga", 0.0, 0.5, 0.3808], ["Ga", 0.1667, 0.8333, 0.3808], ["Ga", 0.0, 0.0, 0.3808], ["Ga", 0.1667, 0.3333, 0.3808], ["Ga", 0.3333, 0.6667, 0.3808], ["Ga", 0.3333, 0.1667, 0.3808], ["Ga", 0.5, 0.5, 0.3808], ["Ga", 0.6667, 0.8333, 0.3808], ["Ga", 0.5, 0.0, 0.3808], ["Ga", 0.6667, 0.3333, 0.3808], ["Ga", 0.8333, 0.6667, 0.3808], ["Ga", 0.8333, 0.1667, 0.3808], ["N", 0.1667, 0.6667, 0.367], ["N", 0.3333, 1.0, 0.367], ["N", 0.1667, 0.1667, 0.367], ["N", 0.3333, 0.5, 0.367], ["N", 0.5, 0.8333, 0.367], ["N", 0.5, 0.3333, 0.367], ["N", 0.6667, 0.6667, 0.367], ["N", 0.8333, 1.0, 0.367], ["N", 0.6667, 0.1667, 0.367], ["N", 0.8333, 0.5, 0.367], ["N", 0.0, 0.8333, 0.367], ["N", 1.0, 0.3333, 0.367], ["H", 0.3333, 1.0, 0.345], ["H", 0.1667, 0.1667, 0.345], ["H", 0.3333, 0.5, 0.345], ["H", 0.5, 0.8333, 0.345], ["H", 0.6667, 0.6667, 0.345], ["H", 0.6667, 0.1667, 0.345], ["H", 0.8333, 0.5, 0.345], ["H", 0.0, 0.8333, 0.345], ["H", 1.0, 0.3333, 0.345], ["Ga", 0.9966, 0.4948, 0.0001], ["Ga", 0.1644, 0.8279, 0.0], ["Ga", 0.9997, 0.9963, 0.0007], ["Ga", 0.1644, 0.3303, 0.999], ["Ga", 0.3259, 0.6619, 0.9986], ["Ga", 0.3245, 0.1585, 0.9996], ["Ga", 0.4997, 0.5037, 1.0], ["Ga", 0.6643, 0.8321, 0.0013], ["Ga", 0.5017, 0.9993, 0.999], ["Ga", 0.6638, 0.3301, 0.0006], ["Ga", 0.8336, 0.6637, 0.0002], ["Ga", 0.834, 0.1674, 0.0017], ["N", 0.1621, 0.6626, 0.0142], ["N", 0.3339, 0.9969, 0.0131], ["N", 0.1646, 0.1657, 0.0143], ["N", 0.3314, 0.4988, 0.0131], ["N", 0.495, 0.8297, 0.013], ["N", 0.4946, 0.3309, 0.0124], ["N", 0.6675, 0.6667, 0.0141], ["N", 0.8321, 0.9978, 0.0139], ["N", 0.6646, 0.1645, 0.0143], ["N", 0.8303, 0.4961, 0.0139], ["N", 0.9992, 0.8295, 0.0141], ["N", 0.0008, 0.332, 0.0147], ["Ga", 0.1661, 0.6662, 0.0558], ["Ga", 0.3337, 0.9996, 0.0554], ["Ga", 0.1667, 0.1673, 0.0559], ["Ga", 0.3327, 0.4998, 0.0553], ["Ga", 0.4986, 0.8327, 0.0555], ["Ga", 0.4989, 0.3329, 0.0553], ["Ga", 0.6671, 0.6666, 0.056], ["Ga", 0.8336, 0.9998, 0.056], ["Ga", 0.6661, 0.1662, 0.0561], ["Ga", 0.8334, 0.4996, 0.0558], ["Ga", 0.0001, 0.8327, 0.0559], ["Ga", 0.0008, 0.3337, 0.0561], ["N", 0.0, 0.5, 0.0698], ["N", 0.1667, 0.8333, 0.0698], ["N", 0.0, 0.0, 0.0698], ["N", 0.1667, 0.3333, 0.0698], ["N", 0.3333, 0.6667, 0.0698], ["N", 0.3333, 0.1667, 0.0698], ["N", 0.5, 0.5, 0.0698], ["N", 0.6667, 0.8333, 0.0698], ["N", 0.5, 0.0, 0.0698], ["N", 0.6667, 0.3333, 0.0698], ["N", 0.8333, 0.6667, 0.0698], ["N", 0.8333, 0.1667, 0.0698], ["Ga", 0.0, 0.5, 0.1119], ["Ga", 0.1667, 0.8333, 0.1119], ["Ga", 0.0, 0.0, 0.1119], ["Ga", 0.1667, 0.3333, 0.1119], ["Ga", 0.3333, 0.6667, 0.1119], ["Ga", 0.3333, 0.1667, 0.1119], ["Ga", 0.5, 0.5, 0.1119], ["Ga", 0.6667, 0.8333, 0.1119], ["Ga", 0.5, 0.0, 0.1119], ["Ga", 0.6667, 0.3333, 0.1119], ["Ga", 0.8333, 0.6667, 0.1119], ["Ga", 0.8333, 0.1667, 0.1119], ["N", 0.1667, 0.6667, 0.1257], ["N", 0.3333, 1.0, 0.1257], ["N", 0.1667, 0.1667, 0.1257], ["N", 0.3333, 0.5, 0.1257], ["N", 0.5, 0.8333, 0.1257], ["N", 0.5, 0.3333, 0.1257], ["N", 0.6667, 0.6667, 0.1257], ["N", 0.8333, 1.0, 0.1257], ["N", 0.6667, 0.1667, 0.1257], ["N", 0.8333, 0.5, 0.1257], ["N", 0.0, 0.8333, 0.1257], ["N", 1.0, 0.3333, 0.1257], ["Ga", 0.1667, 0.6667, 0.1679], ["Ga", 0.3333, 1.0, 0.1679], ["Ga", 0.1667, 0.1667, 0.1679], ["Ga", 0.3333, 0.5, 0.1679], ["Ga", 0.5, 0.8333, 0.1679], ["Ga", 0.5, 0.3333, 0.1679], ["Ga", 0.6667, 0.6667, 0.1679], ["Ga", 0.8333, 1.0, 0.1679], ["Ga", 0.6667, 0.1667, 0.1679], ["Ga", 0.8333, 0.5, 0.1679], ["Ga", 0.0, 0.8333, 0.1679], ["Ga", 1.0, 0.3333, 0.1679], ["N", 0.0, 0.5, 0.1817], ["N", 0.1667, 0.8333, 0.1817], ["N", 0.0, 0.0, 0.1817], ["N", 0.1667, 0.3333, 0.1817], ["N", 0.3333, 0.6667, 0.1817], ["N", 0.3333, 0.1667, 0.1817], ["N", 0.5, 0.5, 0.1817], ["N", 0.6667, 0.8333, 0.1817], ["N", 0.5, 0.0, 0.1817], ["N", 0.6667, 0.3333, 0.1817], ["N", 0.8333, 0.6667, 0.1817], ["N", 0.8333, 0.1667, 0.1817], ["Ga", 0.0, 0.5, 0.2239], ["Ga", 0.1667, 0.8333, 0.2239], ["Ga", 0.0, 0.0, 0.2239], ["Ga", 0.1667, 0.3333, 0.2239], ["Ga", 0.3333, 0.6667, 0.2239], ["Ga", 0.3333, 0.1667, 0.2239], ["Ga", 0.5, 0.5, 0.2239], ["Ga", 0.6667, 0.8333, 0.2239], ["Ga", 0.5, 0.0, 0.2239], ["Ga", 0.6667, 0.3333, 0.2239], ["Ga", 0.8333, 0.6667, 0.2239], ["Ga", 0.8333, 0.1667, 0.2239], ["N", 0.1667, 0.6667, 0.2377], ["N", 0.3333, 1.0, 0.2377], ["N", 0.1667, 0.1667, 0.2377], ["N", 0.3333, 0.5, 0.2377], ["N", 0.5, 0.8333, 0.2377], ["N", 0.5, 0.3333, 0.2377], ["N", 0.6667, 0.6667, 0.2377], ["N", 0.8333, 1.0, 0.2377], ["N", 0.6667, 0.1667, 0.2377], ["N", 0.8333, 0.5, 0.2377], ["N", 0.0, 0.8333, 0.2377], ["N", 1.0, 0.3333, 0.2377], ["H", 0.3333, 1.0, 0.2597], ["H", 0.1667, 0.1667, 0.2597], ["H", 0.3333, 0.5, 0.2597], ["H", 0.5, 0.8333, 0.2597], ["H", 0.6667, 0.6667, 0.2597], ["H", 0.6667, 0.1667, 0.2597], ["H", 0.8333, 0.5, 0.2597], ["H", 0.0, 0.8333, 0.2597], ["H", 1.0, 0.3333, 0.2597], ["Ga", 0.0084, 0.9801, 0.7417], ["O", 0.5074, 0.4852, 0.7563], ["Ga", 0.6912, 0.1767, 0.9423], ["O", 0.0487, 0.0041, 0.9076], ["O", 0.7146, 0.7739, 0.7115], ["Y", 0.0258, 0.4899, 0.727], ["O", 0.8405, 0.1916, 0.6416], ["Y", 0.5362, 0.4299, 0.8022], ["O", 0.1208, 0.4125, 0.8456], ["O", 0.4279, 0.2279, 0.896], ["O", 0.832, 0.1685, 0.9623], ["Y", 0.3744, 0.1811, 0.7389], ["O", 0.9432, 0.3905, 0.7936], ["O", 0.3069, 0.1429, 0.9595], ["O", 0.7823, 0.9036, 0.8101], ["Ga", 0.9187, 0.8328, 0.894], ["O", 0.9361, 0.4782, 0.872], ["O", 0.318, 0.6549, 0.6465], ["O", 0.0235, 0.5229, 0.6438], ["O", 0.7352, 0.7609, 0.9093], ["O", 0.8465, 0.1574, 0.8607], ["O", 0.3824, 0.8939, 0.8056], ["Y", 0.6778, 0.1891, 0.7104], ["O", 0.1482, 0.6129, 0.9141], ["Ga", 0.2679, 0.7819, 0.9336], ["O", 0.5173, 0.5196, 0.9597], ["O", 0.5672, 0.9598, 0.7312], ["O", 0.3283, 0.1558, 0.6443], ["Y", 0.9994, 0.2281, 0.7671], ["O", 0.1346, 0.6726, 0.7616], ["Ga", 0.6965, 0.0185, 0.6557], ["Y", 0.8602, 0.4829, 0.8268], ["Ga", 0.6157, 0.3117, 0.8836], ["O", 0.7173, 0.0351, 0.915], ["O", 0.6875, 0.8569, 0.6436], ["O", 0.9122, 0.6792, 0.6954], ["Ga", 0.7998, 0.7576, 0.8201], ["O", 0.291, 0.0366, 0.8442], ["O", 0.9975, 0.9957, 0.6439], ["Ga", 0.1357, 0.4744, 0.9408], ["O", 0.3966, 0.1973, 0.7882], ["O", 0.3402, 0.3058, 0.6949], ["O", 0.977, 0.7086, 0.9028], ["O", 0.1509, 0.3289, 0.9592], ["Ga", 0.9804, 0.3473, 0.6635], ["Y", 0.197, 0.1266, 0.8093], ["O", 0.018, 0.1644, 0.8099], ["O", 0.8188, 0.6464, 0.9604], ["O", 0.5251, 0.0077, 0.6437], ["O", 0.5939, 0.2435, 0.746], ["O", 0.8653, 0.014, 0.7474], ["O", 0.645, 0.463, 0.6941], ["O", 0.6546, 0.3512, 0.6453], ["O", 0.8339, 0.6408, 0.7975], ["O", 0.2706, 0.9426, 0.9136], ["Ga", 0.6806, 0.6711, 0.9443], ["O", 0.6034, 0.6352, 0.8248], ["O", 0.8521, 0.7623, 0.8577], ["O", 0.4292, 0.809, 0.912], ["O", 0.1432, 0.3267, 0.6439], ["Y", 0.5141, 0.1166, 0.8154], ["O", 0.5773, 0.8692, 0.86], ["O", 0.2534, 0.7854, 0.865], ["Ga", 0.0199, 0.7317, 0.7806], ["Y", 0.7299, 0.5971, 0.732], ["Y", 0.5435, 0.816, 0.8108], ["Y", 0.9705, 0.1332, 0.933], ["Y", 0.6264, 0.6025, 0.873], ["O", 0.861, 0.3879, 0.6873], ["O", 0.6769, 0.3354, 0.8011], ["Ga", 0.3061, 0.4689, 0.8487], ["O", 0.6506, 0.4801, 0.91], ["Y", 0.3504, 0.8028, 0.7392], ["O", 0.0449, 0.3304, 0.9098], ["O", 0.5351, 0.0057, 0.9585], ["O", 0.9695, 0.7985, 0.7472], ["O", 0.1829, 0.4336, 0.7588], ["O", 0.4097, 0.5656, 0.8811], ["O", 0.7344, 0.2864, 0.9091], ["O", 0.8272, 0.6508, 0.6437], ["O", 0.7685, 0.0531, 0.6915], ["O", 0.6514, 0.3116, 0.9604], ["O", 0.8527, 0.5088, 0.7475], ["Ga", 0.7717, 0.3398, 0.7675], ["O", 0.3708, 0.6248, 0.7162], ["Ga", 0.3766, 0.5405, 0.7501], ["Y", 0.8586, 0.5128, 0.9285], ["O", 0.3406, 0.3544, 0.8265], ["Ga", 0.0846, 0.657, 0.881], ["Ga", 0.1779, 0.6841, 0.6606], ["O", 0.6777, 0.0669, 0.8093], ["Ga", 0.0847, 0.8143, 0.7132], ["O", 0.55, 0.1148, 0.8671], ["Ga", 0.8005, 0.5056, 0.67], ["Ga", 0.158, 0.9814, 0.9402], ["Ga", 0.3813, 0.0311, 0.6599], ["Ga", 0.668, 0.0437, 0.8769], ["O", 0.2613, 0.947, 0.7283], ["O", 0.4725, 0.1515, 0.6895], ["O", 0.099, 0.3721, 0.6942], ["O", 0.1667, 0.6986, 0.6998], ["Ga", 0.5785, 0.8866, 0.9361], ["O", 0.2917, 0.6505, 0.9595], ["O", 0.4673, 0.4666, 0.6464], ["Y", 0.4741, 0.3256, 0.9385], ["O", 0.0151, 0.9981, 0.9617], ["Y", 0.1429, 0.1603, 0.6726], ["Y", 0.1793, 0.5582, 0.7991], ["Y", 0.8454, 0.8208, 0.672], ["Ga", 0.7114, 0.9294, 0.7236], ["Ga", 0.498, 0.3359, 0.67], ["O", 0.1655, 0.8313, 0.9602], ["O", 0.655, 0.8144, 0.961], ["Ga", 0.2224, 0.8518, 0.8267], ["O", 0.4065, 0.6881, 0.7741], ["O", 0.6508, 0.4248, 0.8518], ["Ga", 0.3541, 0.0469, 0.8815], ["O", 0.3518, 0.6465, 0.8333], ["O", 0.2198, 0.8598, 0.6461], ["O", 0.1106, 0.8987, 0.8017], ["O", 0.9859, 0.4782, 0.9607], ["O", 0.1535, 0.1373, 0.7579], ["Ga", 0.3988, 0.734, 0.8729], ["Y", 0.3272, 0.4994, 0.6777], ["Ga", 0.8406, 0.0839, 0.8231], ["O", 0.0761, 0.6633, 0.8201], ["O", 0.0429, 0.9708, 0.7015], ["O", 0.8571, 0.2694, 0.7414], ["Ga", 0.9888, 0.3392, 0.8734]]}, "definitions": "The barrier for holes is the channel's valence edge less the insulator's, and that for electrons is the insulator's conduction edge less the channel's. By our own rule, the glass's valence edge passes over one filled level for every 20 anions, which in oxides usually puts it 0.2 to 0.7 eV under the highest, and with nitrogen can put it further. Its conduction edge passes over up to as many empty levels that are spread over fewer than ten atoms.", "run_times": ["r²SCAN and HSE06 on the channel's crystal (4 atoms): 11 s on 16 vCPUs (Intel Xeon).", "melt, quench and vibrations of the glass with PET-MAD, 6 runs (110 atoms): 1,584 to 2,793 s each on 4 vCPUs (AMD EPYC).", "r²SCAN relaxation of the glass in the DFT code, 6 runs (110 atoms): 148 to 642 s each on 16 vCPUs (AMD EPYC).", "levels of the glass in the DFT code, once with HSE06 and twice with dielectric-dependent PBE0, 6 runs (110 atoms): 291 to 576 s each on 16 vCPUs (AMD EPYC).", "melt and quench of the insulator on the channel with PET-MAD, 10 runs (297 atoms): 1,192 to 2,265 s each on 16 vCPUs (AMD EPYC, Intel Xeon).", "r²SCAN relaxation of the stack in the DFT code, 10 runs (387 atoms): 355 to 868 s each on 16 vCPUs (AMD EPYC)."]}